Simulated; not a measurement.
{"formula": "TlAgHgBr4", "space_group": "P2_1/m", "property": "orbital make-up of the electronic states", "method": {"name": "r²SCAN+rVV10, with Löwdin's projections of the states", "program": "our DFT code", "known_error": "In our tests on 61 crystals, our DFT code and VASP agreed within 0.05 eV on a centre and 1 point on a share nine times in ten, but another choice of orbitals often changes a share by 10 to 60% of itself, and typically moves a centre by 0.1 eV, or by 0.3 for an early metal's d and 0.7 for a metal's p."}, "notes": ["Our DFT code projects the states on free atoms' orbitals, made orthogonal by Löwdin's method, and our own script averages over energy, so counts and shares are approximate.", "A shell's centre is the mean energy of the middle 80% of its filled states, over all its element's atoms, and its marks are the means around their 10% and 90% points. Its count includes its share of the bonds, so a formally empty shell has one too.", "Energies are from the valence-band top, and states are counted down to −12 eV, or −17 for Tl 6s, Tl 6p, Hg 5d and Br 4p. A shell may have gaps between its marks, so its centre is a mean and needn't be a level. Weight in a distant band can pull a mark far out, and the centre too.", "The shares of the highest filled and the lowest empty state are means over any states that are degenerate with them. Those within 0.3 eV can differ, since a flatter band nearby can outweigh that state.", "These states are calculated without spin–orbit coupling, which would split Br 4p, Hg 5d and Tl 6p.", "The remaining notes are on the crystal's structure and ground state.", "r²SCAN+rVV10 puts Cu's and Ag's filled d levels too high, so such a compound's gap is typically 1 to 2 eV too narrow, and can close."], "caution": "Some of these results are doubtful; see the notes after them.", "values": {"filled_shells": {"Tl 6s": {"electrons_per_atom": 2.0, "centre_eV": -3.55, "lower_mark_eV": -4.8, "upper_mark_eV": -0.6}, "Tl 6p": {"electrons_per_atom": 0.8, "centre_eV": null, "lower_mark_eV": null, "upper_mark_eV": -0.9}, "Ag 4d": {"electrons_per_atom": 9.9, "centre_eV": -2.24, "lower_mark_eV": -3.3, "upper_mark_eV": -0.6}, "Hg 5d": {"electrons_per_atom": 10.0, "centre_eV": -6.16, "lower_mark_eV": -6.5, "upper_mark_eV": -4.9}, "Br 4p": {"electrons_per_atom": 5.5, "centre_eV": -1.88, "lower_mark_eV": -4.2, "upper_mark_eV": -0.4}}, "shares_within_0.3_eV_of_the_valence_band_top_percent": {"Br 4p": 71, "Ag 4d": 19, "Tl 6s": 6, "Hg 5d": 1, "Tl 6p": 1, "the rest": 2}, "shares_within_0.3_eV_of_the_conduction_band_bottom_percent": {"Br 4p": 37, "Tl 6p": 7, "Hg 5d": 1, "Ag 4d": 1, "Tl 6s": 1, "the rest": 54}, "shares_of_the_highest_filled_state_percent": {"Br 4p": 67, "Tl 6s": 18, "Ag 4d": 13, "Hg 5d": 1, "the rest": 2}, "shares_of_the_lowest_empty_state_percent": {"Br 4p": 34, "Tl 6p": 9, "Hg 5d": 1, "Ag 4d": 1, "Tl 6s": 1, "the rest": 54}}, "structure": {"cell": {"a": 6.433, "b": 7.212, "c": 9, "beta": 99.38}, "sites": [["Tl", "2e", 0.206, 0.25, 0.0413], ["Ag", "2e", 0.3963, 0.25, 0.6978], ["Hg", "2e", 0.8175, 0.25, 0.5669], ["Br", "2e", 0.4494, 0.25, 0.4092], ["Br", "2e", 0.6717, 0.25, 0.9393], ["Br", "4f", 0.0689, -0.0049, 0.712]], "relaxed_in": "r²SCAN+rVV10", "starting_structure": "a calculated one from the Alexandria database"}, "ground_state": {"method": "r²SCAN+rVV10", "program": "our DFT code", "energy_above_hull_meV_per_atom": 52, "magnetic_order": "none"}, "notes_on_the_results": {"notes": ["Part of Tl 6p lies far down, among the s bands, which pull its lower mark down to −14.3 eV, and can pull its centre too, which comes out at −4.33 eV, so neither is given as a value.", "The rest of the states lies in shells that aren't named, such as most elements' outer s, or in no orbital, as between the atoms. At the conduction-band bottom it is so large that the named shells are a poor description. Most metals' empty p shells aren't projected on, so their neighbours' counts and shares take in part of that weight.", "The remaining notes are on the crystal's structure and ground state.", "The crystal's relaxation moved far from the starting structure."]}, "run_times": {"this_property": ["Our DFT code, r²SCAN+rVV10 single point with density of states (14 atoms, 48 k-points, 504-point k-mesh for the density of states): 71 s on 16 vCPUs (Intel Xeon)."]}}